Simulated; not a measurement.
{"formula": "Ga8BiAs7", "space_group": "F-43m", "property": "phonon-limited carrier mobility", "of": {"carriers": "holes"}, "method": {"name": "An attempt at the Boltzmann equation with all phonons and electron–phonon matrix elements in PBEsol at the structure given", "program": "ABINIT 10.8.3"}, "notes": ["The remaining notes are on the crystal's structure and ground state.", "Without spin–orbit coupling, the gap in r²SCAN of a compound of Pb, Bi or Po can be far wider than the real one, as it is in PbTe and Bi₂Te₃.", "With spin–orbit coupling a gap in r²SCAN is usually too narrow, so it needn't be nearer the real one than the gap without."], "caution": "Some of these results are doubtful; see the notes after them.", "structure": {"cell": {"a": 11.507}, "sites": [["Ga", "16e", 0.1312, 0.1312, 0.1312], ["Ga", "16e", 0.6246, 0.6246, 0.6246], ["Bi", "4a", 0, 0, 0], ["As", "4b", 0.5, 0.5, 0.5], ["As", "24g", 0.0001, 0.25, 0.25]], "relaxed_in": "r²SCAN", "starting_structure": "an ordered model of a disordered alloy, made by putting other elements into a structure from the Materials Project or the Crystallography Open Database and relaxing it with the learned potential PET-OMat"}, "values": {"drift_mobility_300K_cm2_per_V_s": null}, "ground_state": {"method": "r²SCAN", "program": "our DFT code", "energy_above_hull_meV_per_atom": 37, "magnetic_order": "none"}, "notes_on_the_results": {"notes": ["No value is given, since we calculate the scattering in PBEsol, in which this crystal's valence and conduction bands overlap or lie under 0.1 eV apart, or else meet once spin–orbit coupling is added."], "on_the_method": {"known_error": "It leaves out defects, dopants, polarons and two-phonon scattering, and our tests, in which ten mobilities came out 0.7 to 3.2 times those measured, had no run that failed a check, as this one did."}}, "run_times": {"this_property": ["ABINIT, PBEsol search for band valleys with its ground state (16 atoms): 19 min on 32 vCPUs (Intel Xeon)."]}}